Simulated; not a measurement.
{"series": "on several surfaces: SiPh(OMe)₃ binds at X–H and loses Ph as C₆H₆", "what_changes": "the surface", "about": "These values are gathered from the members' own records, and the series may have further members that aren't given here. A pair of members is compared in the methods that have both. The methods disagree on it if two put it in opposite orders, each by more than any stated margin, and it's otherwise too close to tell if one is within that margin. Signs are counted likewise. A percentage is null where the mean size is within the margin. Agreement between methods doesn't show that they're right.", "quantities": [{"quantity": "the barrier from the lowest earlier minimum on the surface to the saddle, in eV", "methods_and_checks": ["Plane-wave PAW DFT on slabs in the DFT code, with no zero-point terms. A learned potential proposed the structures, r²SCAN+rVV10 converged them, and any other method is a single point on those. This sort of step missed our check against measurements. Against 4 measured apparent activation energies, of silanes with silica's OH and of water with Al–CH₃, with zero-point terms added, r²SCAN+rVV10 was off by 0.27 eV on average (31% of their mean size), and too low in 2. On the same structures the error was 0.26 eV (30%) in HSE06-D3(BJ), 0.28 eV (33%) in rev-vdW-DF2, 0.48 eV (56%) in RPBE. Of 5 differences over 0.3 eV between those cases, r²SCAN+rVV10 had the right sign in 3, and was off by 0.45 eV (55%) on average. One reference was measured in supercritical CO₂, and one is our slope through two measured rates. No barrier of a metal precursor, or on a nitride, was checked. As a rough test of energies, one molecule's ligand exchanges in r²SCAN+rVV10 released this share of a whole cycle's measured heat, which includes the film's condensation: 72% for Al₂O₃. RPBE has no dispersion term, so can put a state that dispersion binds, as it does a large adsorbed molecule, far too high. The methods' agreement is therefore also counted without it."], "members": [{"member": "amorphous SiO₂ with 4.1 OH per nm²", "note": "It lies at whichever site of one amorphous patch its own search chose, so a difference from another member can be that of their sites.", "r²SCAN+rVV10": 1.7, "HSE06-D3(BJ)": 1.9, "rev-vdW-DF2": 1.64, "RPBE": 1.67, "ωB97M-V": 1.89}, {"member": "α-cristobalite SiO₂(101) with 4.9 single silanols per nm²", "r²SCAN+rVV10": 1.66, "HSE06-D3(BJ)": 1.79, "rev-vdW-DF2": 1.6, "RPBE": 1.98, "ωB97M-V": 1.91}], "agreement": {"margin": 0.03, "all methods but RPBE": {"on_each_member's_sign": {"agree": 2, "disagree": 0}, "on_each_pair's_order": {"agree": 0, "disagree": 0, "too_close_to_tell": 1}}, "all methods": {"on_each_member's_sign": {"agree": 2, "disagree": 0}, "on_each_pair's_order": {"agree": 0, "disagree": 1}}, "HSE06-D3(BJ) against r²SCAN+rVV10": {"on_each_member's_sign": {"agree": 2, "disagree": 0}, "on_each_pair's_order": {"agree": 1, "disagree": 0}, "mean_difference": 0.165, "mean_absolute_difference_as_percent_of_the_mean_size": 9.8, "mean_absolute_difference_in_changes_between_members_as_percent_of_their_mean_size": 175.0}, "rev-vdW-DF2 against r²SCAN+rVV10": {"on_each_member's_sign": {"agree": 2, "disagree": 0}, "on_each_pair's_order": {"agree": 1, "disagree": 0}, "mean_difference": -0.06, "mean_absolute_difference_as_percent_of_the_mean_size": 3.6, "mean_absolute_difference_in_changes_between_members_as_percent_of_their_mean_size": 0.0}, "ωB97M-V against r²SCAN+rVV10": {"on_each_member's_sign": {"agree": 2, "disagree": 0}, "on_each_pair's_order": {"agree": 0, "disagree": 0, "too_close_to_tell": 1}, "mean_difference": 0.22, "mean_absolute_difference_as_percent_of_the_mean_size": 13.1, "mean_absolute_difference_in_changes_between_members_as_percent_of_their_mean_size": 150.0}, "RPBE against r²SCAN+rVV10": {"on_each_member's_sign": {"agree": 2, "disagree": 0}, "on_each_pair's_order": {"agree": 0, "disagree": 1}, "mean_difference": 0.145, "mean_absolute_difference_as_percent_of_the_mean_size": 10.4, "mean_absolute_difference_in_changes_between_members_as_percent_of_their_mean_size": 875.0}}}, {"quantity": "the largest rise on the whole way from the reactants to the products, any desorption included, in eV", "methods_and_checks": ["Plane-wave PAW DFT on slabs in the DFT code, with no zero-point terms. A learned potential proposed the structures, r²SCAN+rVV10 converged them, and any other method is a single point on those. This sort of step missed our check against measurements. Against 4 measured apparent activation energies, of silanes with silica's OH and of water with Al–CH₃, with zero-point terms added, r²SCAN+rVV10 was off by 0.27 eV on average (31% of their mean size), and too low in 2. On the same structures the error was 0.26 eV (30%) in HSE06-D3(BJ), 0.28 eV (33%) in rev-vdW-DF2, 0.48 eV (56%) in RPBE. Of 5 differences over 0.3 eV between those cases, r²SCAN+rVV10 had the right sign in 3, and was off by 0.45 eV (55%) on average. One reference was measured in supercritical CO₂, and one is our slope through two measured rates. No barrier of a metal precursor, or on a nitride, was checked. As a rough test of energies, one molecule's ligand exchanges in r²SCAN+rVV10 released this share of a whole cycle's measured heat, which includes the film's condensation: 72% for Al₂O₃. RPBE has no dispersion term, so can put a state that dispersion binds, as it does a large adsorbed molecule, far too high. The methods' agreement is therefore also counted without it."], "members": [{"member": "amorphous SiO₂ with 4.1 OH per nm²", "note": "It lies at whichever site of one amorphous patch its own search chose, so a difference from another member can be that of their sites.", "r²SCAN+rVV10": 1.7, "HSE06-D3(BJ)": 1.9, "rev-vdW-DF2": 1.64, "RPBE": 1.92, "ωB97M-V": 1.89}, {"member": "α-cristobalite SiO₂(101) with 4.9 single silanols per nm²", "r²SCAN+rVV10": 1.66, "HSE06-D3(BJ)": 1.79, "rev-vdW-DF2": 1.6, "RPBE": 2.08, "ωB97M-V": 1.91}], "agreement": {"margin": 0.03, "all methods but RPBE": {"on_each_member's_sign": {"agree": 2, "disagree": 0}, "on_each_pair's_order": {"agree": 0, "disagree": 0, "too_close_to_tell": 1}}, "all methods": {"on_each_member's_sign": {"agree": 2, "disagree": 0}, "on_each_pair's_order": {"agree": 0, "disagree": 1}}, "HSE06-D3(BJ) against r²SCAN+rVV10": {"on_each_member's_sign": {"agree": 2, "disagree": 0}, "on_each_pair's_order": {"agree": 1, "disagree": 0}, "mean_difference": 0.165, "mean_absolute_difference_as_percent_of_the_mean_size": 9.8, "mean_absolute_difference_in_changes_between_members_as_percent_of_their_mean_size": 175.0}, "rev-vdW-DF2 against r²SCAN+rVV10": {"on_each_member's_sign": {"agree": 2, "disagree": 0}, "on_each_pair's_order": {"agree": 1, "disagree": 0}, "mean_difference": -0.06, "mean_absolute_difference_as_percent_of_the_mean_size": 3.6, "mean_absolute_difference_in_changes_between_members_as_percent_of_their_mean_size": 0.0}, "ωB97M-V against r²SCAN+rVV10": {"on_each_member's_sign": {"agree": 2, "disagree": 0}, "on_each_pair's_order": {"agree": 0, "disagree": 0, "too_close_to_tell": 1}, "mean_difference": 0.22, "mean_absolute_difference_as_percent_of_the_mean_size": 13.1, "mean_absolute_difference_in_changes_between_members_as_percent_of_their_mean_size": 150.0}, "RPBE against r²SCAN+rVV10": {"on_each_member's_sign": {"agree": 2, "disagree": 0}, "on_each_pair's_order": {"agree": 0, "disagree": 1}, "mean_difference": 0.32, "mean_absolute_difference_as_percent_of_the_mean_size": 19.0, "mean_absolute_difference_in_changes_between_members_as_percent_of_their_mean_size": 500.0}}}, {"quantity": "the saddle's energy from the gas, in eV", "methods_and_checks": ["Plane-wave PAW DFT on slabs in the DFT code, with no zero-point terms. A learned potential proposed the structures, r²SCAN+rVV10 converged them, and any other method is a single point on those. This sort of step missed our check against measurements. Against 4 measured apparent activation energies, of silanes with silica's OH and of water with Al–CH₃, with zero-point terms added, r²SCAN+rVV10 was off by 0.27 eV on average (31% of their mean size), and too low in 2. On the same structures the error was 0.26 eV (30%) in HSE06-D3(BJ), 0.28 eV (33%) in rev-vdW-DF2, 0.48 eV (56%) in RPBE. Of 5 differences over 0.3 eV between those cases, r²SCAN+rVV10 had the right sign in 3, and was off by 0.45 eV (55%) on average. One reference was measured in supercritical CO₂, and one is our slope through two measured rates. No barrier of a metal precursor, or on a nitride, was checked. As a rough test of energies, one molecule's ligand exchanges in r²SCAN+rVV10 released this share of a whole cycle's measured heat, which includes the film's condensation: 72% for Al₂O₃. RPBE has no dispersion term, so can put a state that dispersion binds, as it does a large adsorbed molecule, far too high. The methods' agreement is therefore also counted without it."], "members": [{"member": "amorphous SiO₂ with 4.1 OH per nm²", "note": "It lies at whichever site of one amorphous patch its own search chose, so a difference from another member can be that of their sites.", "r²SCAN+rVV10": 0.24, "HSE06-D3(BJ)": 0.28, "rev-vdW-DF2": 0.27, "RPBE": 1.92, "ωB97M-V": 0.36}, {"member": "α-cristobalite SiO₂(101) with 4.9 single silanols per nm²", "r²SCAN+rVV10": 0.51, "HSE06-D3(BJ)": 0.6, "rev-vdW-DF2": 0.58, "RPBE": 2.08, "ωB97M-V": 0.74}], "agreement": {"margin": 0.03, "all methods but RPBE": {"on_each_member's_sign": {"agree": 2, "disagree": 0}, "on_each_pair's_order": {"agree": 1, "disagree": 0}}, "all methods": {"on_each_member's_sign": {"agree": 2, "disagree": 0}, "on_each_pair's_order": {"agree": 1, "disagree": 0}}, "HSE06-D3(BJ) against r²SCAN+rVV10": {"on_each_member's_sign": {"agree": 2, "disagree": 0}, "on_each_pair's_order": {"agree": 1, "disagree": 0}, "mean_difference": 0.065, "mean_absolute_difference_as_percent_of_the_mean_size": 17.3, "mean_absolute_difference_in_changes_between_members_as_percent_of_their_mean_size": 18.5}, "rev-vdW-DF2 against r²SCAN+rVV10": {"on_each_member's_sign": {"agree": 2, "disagree": 0}, "on_each_pair's_order": {"agree": 1, "disagree": 0}, "mean_difference": 0.05, "mean_absolute_difference_as_percent_of_the_mean_size": 13.3, "mean_absolute_difference_in_changes_between_members_as_percent_of_their_mean_size": 14.8}, "ωB97M-V against r²SCAN+rVV10": {"on_each_member's_sign": {"agree": 2, "disagree": 0}, "on_each_pair's_order": {"agree": 1, "disagree": 0}, "mean_difference": 0.175, "mean_absolute_difference_as_percent_of_the_mean_size": 46.7, "mean_absolute_difference_in_changes_between_members_as_percent_of_their_mean_size": 40.7}, "RPBE against r²SCAN+rVV10": {"on_each_member's_sign": {"agree": 2, "disagree": 0}, "on_each_pair's_order": {"agree": 1, "disagree": 0}, "mean_difference": 1.62, "mean_absolute_difference_as_percent_of_the_mean_size": 433.3, "mean_absolute_difference_in_changes_between_members_as_percent_of_their_mean_size": 40.7}}}, {"quantity": "the adsorption energy, in eV", "methods_and_checks": ["Plane-wave PAW DFT on slabs in the DFT code, with no zero-point terms. A learned potential proposed the structures, r²SCAN+rVV10 converged them, and any other method is a single point on those. This sort of step missed our check against measurements. Against 4 measured apparent activation energies, of silanes with silica's OH and of water with Al–CH₃, with zero-point terms added, r²SCAN+rVV10 was off by 0.27 eV on average (31% of their mean size), and too low in 2. On the same structures the error was 0.26 eV (30%) in HSE06-D3(BJ), 0.28 eV (33%) in rev-vdW-DF2, 0.48 eV (56%) in RPBE. Of 5 differences over 0.3 eV between those cases, r²SCAN+rVV10 had the right sign in 3, and was off by 0.45 eV (55%) on average. One reference was measured in supercritical CO₂, and one is our slope through two measured rates. No barrier of a metal precursor, or on a nitride, was checked. As a rough test of energies, one molecule's ligand exchanges in r²SCAN+rVV10 released this share of a whole cycle's measured heat, which includes the film's condensation: 72% for Al₂O₃. RPBE has no dispersion term, so can put a state that dispersion binds, as it does a large adsorbed molecule, far too high. The methods' agreement is therefore also counted without it."], "members": [{"member": "amorphous SiO₂ with 4.1 OH per nm²", "note": "It lies at whichever site of one amorphous patch its own search chose, so a difference from another member can be that of their sites.", "r²SCAN+rVV10": -1.46, "HSE06-D3(BJ)": -1.62, "rev-vdW-DF2": -1.37, "RPBE": 0.25, "ωB97M-V": -1.53}, {"member": "α-cristobalite SiO₂(101) with 4.9 single silanols per nm²", "r²SCAN+rVV10": -1.15, "HSE06-D3(BJ)": -1.19, "rev-vdW-DF2": -1.02, "RPBE": 0.1, "ωB97M-V": -1.17}], "agreement": {"margin": 0.03, "all methods but RPBE": {"on_each_member's_sign": {"agree": 2, "disagree": 0}, "on_each_pair's_order": {"agree": 1, "disagree": 0}}, "all methods": {"on_each_member's_sign": {"agree": 0, "disagree": 2}, "on_each_pair's_order": {"agree": 0, "disagree": 1}}, "HSE06-D3(BJ) against r²SCAN+rVV10": {"on_each_member's_sign": {"agree": 2, "disagree": 0}, "on_each_pair's_order": {"agree": 1, "disagree": 0}, "mean_difference": -0.1, "mean_absolute_difference_as_percent_of_the_mean_size": 7.7, "mean_absolute_difference_in_changes_between_members_as_percent_of_their_mean_size": 38.7}, "rev-vdW-DF2 against r²SCAN+rVV10": {"on_each_member's_sign": {"agree": 2, "disagree": 0}, "on_each_pair's_order": {"agree": 1, "disagree": 0}, "mean_difference": 0.11, "mean_absolute_difference_as_percent_of_the_mean_size": 8.4, "mean_absolute_difference_in_changes_between_members_as_percent_of_their_mean_size": 12.9}, "ωB97M-V against r²SCAN+rVV10": {"on_each_member's_sign": {"agree": 2, "disagree": 0}, "on_each_pair's_order": {"agree": 1, "disagree": 0}, "mean_difference": -0.045, "mean_absolute_difference_as_percent_of_the_mean_size": 3.4, "mean_absolute_difference_in_changes_between_members_as_percent_of_their_mean_size": 16.1}, "RPBE against r²SCAN+rVV10": {"on_each_member's_sign": {"agree": 0, "disagree": 2}, "on_each_pair's_order": {"agree": 0, "disagree": 1}, "mean_difference": 1.48, "mean_absolute_difference_as_percent_of_the_mean_size": 113.4, "mean_absolute_difference_in_changes_between_members_as_percent_of_their_mean_size": 148.4}}}, {"quantity": "the reaction energy, in eV", "methods_and_checks": ["Plane-wave PAW DFT on slabs in the DFT code, with no zero-point terms. A learned potential proposed the structures, r²SCAN+rVV10 converged them, and any other method is a single point on those. This sort of step missed our check against measurements. Against 4 measured apparent activation energies, of silanes with silica's OH and of water with Al–CH₃, with zero-point terms added, r²SCAN+rVV10 was off by 0.27 eV on average (31% of their mean size), and too low in 2. On the same structures the error was 0.26 eV (30%) in HSE06-D3(BJ), 0.28 eV (33%) in rev-vdW-DF2, 0.48 eV (56%) in RPBE. Of 5 differences over 0.3 eV between those cases, r²SCAN+rVV10 had the right sign in 3, and was off by 0.45 eV (55%) on average. One reference was measured in supercritical CO₂, and one is our slope through two measured rates. No barrier of a metal precursor, or on a nitride, was checked. As a rough test of energies, one molecule's ligand exchanges in r²SCAN+rVV10 released this share of a whole cycle's measured heat, which includes the film's condensation: 72% for Al₂O₃. RPBE has no dispersion term, so can put a state that dispersion binds, as it does a large adsorbed molecule, far too high. The methods' agreement is therefore also counted without it."], "members": [{"member": "amorphous SiO₂ with 4.1 OH per nm²", "note": "In RPBE another of its products lies lower. It lies at whichever site of one amorphous patch its own search chose, so a difference from another member can be that of their sites.", "r²SCAN+rVV10": -2.08, "HSE06-D3(BJ)": -2.09, "rev-vdW-DF2": -1.94, "RPBE": -1.26, "ωB97M-V": -2.09}, {"member": "α-cristobalite SiO₂(101) with 4.9 single silanols per nm²", "r²SCAN+rVV10": -2.02, "HSE06-D3(BJ)": -2.03, "rev-vdW-DF2": -1.87, "RPBE": -1.29, "ωB97M-V": -2.02}], "agreement": {"margin": 0.03, "all methods but RPBE": {"on_each_member's_sign": {"agree": 2, "disagree": 0}, "on_each_pair's_order": {"agree": 1, "disagree": 0}}, "all methods": {"on_each_member's_sign": {"agree": 2, "disagree": 0}, "on_each_pair's_order": {"agree": 0, "disagree": 0, "too_close_to_tell": 1}}, "HSE06-D3(BJ) against r²SCAN+rVV10": {"on_each_member's_sign": {"agree": 2, "disagree": 0}, "on_each_pair's_order": {"agree": 1, "disagree": 0}, "mean_difference": -0.01, "mean_absolute_difference_as_percent_of_the_mean_size": 0.5, "mean_absolute_difference_in_changes_between_members_as_percent_of_their_mean_size": 0.0}, "rev-vdW-DF2 against r²SCAN+rVV10": {"on_each_member's_sign": {"agree": 2, "disagree": 0}, "on_each_pair's_order": {"agree": 1, "disagree": 0}, "mean_difference": 0.145, "mean_absolute_difference_as_percent_of_the_mean_size": 7.1, "mean_absolute_difference_in_changes_between_members_as_percent_of_their_mean_size": 16.7}, "ωB97M-V against r²SCAN+rVV10": {"on_each_member's_sign": {"agree": 2, "disagree": 0}, "on_each_pair's_order": {"agree": 1, "disagree": 0}, "mean_difference": -0.005, "mean_absolute_difference_as_percent_of_the_mean_size": 0.2, "mean_absolute_difference_in_changes_between_members_as_percent_of_their_mean_size": 16.7}, "RPBE against r²SCAN+rVV10": {"on_each_member's_sign": {"agree": 2, "disagree": 0}, "on_each_pair's_order": {"agree": 0, "disagree": 0, "too_close_to_tell": 1}, "mean_difference": 0.775, "mean_absolute_difference_as_percent_of_the_mean_size": 37.8, "mean_absolute_difference_in_changes_between_members_as_percent_of_their_mean_size": 150.0}}}]}